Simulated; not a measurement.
{"material": "β-Al₁.₅In₀.₅O₃/β-Al₁.₅In₀.₂₅Ga₀.₂₅O₃ on β-Al₁.₅In₀.₂₅Ga₀.₂₅O₃(001)", "family": "junctions of β-Ga₂O₃'s alloys", "design": {"substrate": "beta-Al1.5In0.25Ga0.25O3", "face": "001", "first": "beta-Al1.5In0.5O3", "second": "beta-Al1.5In0.25Ga0.25O3"}, "junction": "β-Al₁.₅In₀.₅O₃/β-Al₁.₅In₀.₂₅Ga₀.₂₅O₃ on β-Al₁.₅In₀.₂₅Ga₀.₂₅O₃(001)", "structure": "β-gallia", "substrate": "β-Al₁.₅In₀.₂₅Ga₀.₂₅O₃", "face": "(001)", "method": {"program": "dft", "version": "0.2.0 for most permittivities and relaxations of superlattices", "settings": "PAW at 520 eV. Each layer is relaxed in r²SCAN as a strained bulk crystal. Its band edges are those of a dielectric-dependent hybrid, which is PBE0 with its share of exact exchange set once to the inverse of the layer's electronic permittivity in r²SCAN. r²SCAN adds the shifts from a finer k-mesh and from spin–orbit coupling. The potentials at the atoms of an r²SCAN superlattice line up the two layers, whose middles are held while the interfaces relax, and the barriers are the mean of its two interfaces'."}, "check_against_measurements": {"summary": "The barrier for electrons was compared with 10 measured junctions of β-(Al,Ga)₂O₃ on β-Ga₂O₃ (Bhuiyan et al., 2020, 2021 and 2023; Wakabayashi et al., 2018), each a valence offset from photoemission plus measured gaps, with up to 52% Al, which was rounded to eighths. Its mean error was 0.07 eV in a value and 0.12 eV in a change between two junctions, but nine of the ten come from one laboratory and are uncertain by 0.15 to 0.2 eV, and four are on (100), which isn't offered here since its calculated value depends by up to 0.2 eV on where the alloy's cell is cut. The barrier for holes, on which the type of alignment rests, failed its check, and the face's effect, alloys with In or more Al, other substrates and the gaps are unchecked.", "properties": {"barrier for electrons": {"bar": "met", "least_change_taken_as_resolved": "0.2 eV"}}, "failed": {"barrier for holes": "an error in a change of 0.133 eV, against a bar of 0.06 and 0.125 for predicting no change"}}, "warnings": "An alloy is one small ordered cell, the interfaces are undoped, and the atoms don't vibrate. Whether a layer could be grown, or would relax its strain, separate or take another structure, is untested.", "definitions": "The barrier for electrons is the second layer's conduction edge less the first's, and that for holes is the first's valence edge less the second's. Of the four methods, the last is the result, and the only one that the check against measurements speaks of. The substrate only sets the lattice in the plane. Strain is positive under tension, against a lattice that in an alloy is interpolated linearly between calculated ones.", "barriers_from_the_first_layer_into_the_second_eV": {"r²SCAN": {"electrons": 0.062, "holes": 0.085}, "HSE06": {"electrons": 0.089, "holes": 0.086}, "dielectric-dependent hybrid": {"electrons": 0.1, "holes": 0.097}, "that hybrid with spin–orbit coupling": {"electrons": 0.1, "holes": 0.096}}, "calculated_alignment": "between straddling and staggered, as one barrier is under 0.1 eV", "layers": [{"material": "β-Al₁.₅In₀.₅O₃", "is_an_ordered_model_of_an_alloy": true, "strains_along_the_cell_vectors_in_the_plane_percent": [-1.48, -1.52], "principal_strains_in_the_plane_percent": [-1.52, -1.48], "strain_along_the_growth_percent": 1.55, "mean_bonds_A": {"In–O": 2.127, "Al–O": 1.954, "Al–O in tetrahedra": 1.766}, "electronic_permittivity_r2scan": 3.21, "share_of_exact_exchange": 0.311, "orbitals_of_the_edges_r2scan": {"valence": {"O 2s": 0.005, "O 2p": 0.971, "Al 3p": 0.017}, "conduction": {"O 2s": 0.283, "O 2p": 0.098, "In 5s": 0.324, "In 5p": 0.022, "Al 3s": 0.264, "Al 3p": 0.009}}, "gap_eV": {"r²SCAN": 3.726, "HSE06": 4.786, "dielectric-dependent hybrid": 6.143, "that hybrid with spin–orbit coupling": 6.145}, "structure_before_relaxing_A": {"symbols": ["O", "O", "O", "O", "O", "O", "O", "O", "O", "O", "O", "O", "In", "Al", "In", "Al", "Al", "Al", "Al", "Al"], "cell": [[12.101, 0.0, 0.0], [0.0, 2.989, 0.0], [-1.31182, 0.0, 5.674885]], "positions": [[1.852365, 0.0, 0.624237], [7.902865, 1.4945, 0.624237], [5.664958, 0.0, 1.458445], [11.715458, 1.4945, 1.458445], [9.434262, 0.0, 2.479925], [3.383762, 1.4945, 2.479925], [1.354919, 0.0, 3.19496], [7.405419, 1.4945, 3.19496], [5.124222, 0.0, 4.216439], [-0.926278, 1.4945, 4.216439], [8.936816, 0.0, 5.050647], [2.886316, 1.4945, 5.050647], [7.574749, 0.0, 1.781914], [1.524249, 1.4945, 1.781914], [3.214432, 0.0, 3.892971], [9.264932, 1.4945, 3.892971], [10.742987, 0.0, 1.163351], [4.692487, 1.4945, 1.163351], [0.046193, 0.0, 4.511533], [6.096693, 1.4945, 4.511533]]}, "structure_after_relaxing_A": {"symbols": ["O", "O", "O", "O", "O", "O", "O", "O", "O", "O", "O", "O", "In", "Al", "In", "Al", "Al", "Al", "Al", "Al"], "cell": [[12.101, 0.0, 0.0], [0.0, 2.989, 0.0], [-1.255134, 0.0, 5.711005]], "positions": [[1.68087, 0.0, 0.561819], [7.995681, 1.4945, 0.526907], [5.485771, -0.0, 1.442837], [11.677194, 1.4945, 1.432253], [9.643132, -0.0, 2.597312], [3.263646, 1.4945, 2.263959], [1.202733, 0.0, 3.113693], [7.58222, 1.4945, 3.447046], [5.360094, 0.0, 4.268167], [-0.831328, 1.4945, 4.278752], [9.164996, -0.0, 5.149185], [2.850184, 1.4945, 5.184098], [7.589436, -0.0, 1.894036], [1.391845, 1.4945, 1.700398], [3.25643, 0.0, 3.816969], [9.454021, 1.4945, 4.010607], [10.789382, -0.0, 1.186314], [4.602275, 1.4945, 1.119756], [0.056483, 0.0, 4.524691], [6.243591, 1.4945, 4.591249]]}}, {"material": "β-Al₁.₅In₀.₂₅Ga₀.₂₅O₃", "is_an_ordered_model_of_an_alloy": true, "strains_along_the_cell_vectors_in_the_plane_percent": [0.0, 0.0], "principal_strains_in_the_plane_percent": [0.0, 0.0], "strain_along_the_growth_percent": 0.29, "mean_bonds_A": {"In–O": 2.129, "Al–O": 1.949, "Al–O in tetrahedra": 1.779, "Ga–O in tetrahedra": 1.825}, "electronic_permittivity_r2scan": 3.21, "share_of_exact_exchange": 0.312, "orbitals_of_the_edges_r2scan": {"valence": {"O 2p": 0.978, "Al 3p": 0.013}, "conduction": {"O 2s": 0.276, "O 2p": 0.119, "In 5s": 0.22, "Al 3s": 0.196, "Al 3p": 0.02, "Ga 4s": 0.158, "Ga 4p": 0.006}}, "gap_eV": {"r²SCAN": 3.873, "HSE06": 4.961, "dielectric-dependent hybrid": 6.34, "that hybrid with spin–orbit coupling": 6.341}, "structure_before_relaxing_A": {"symbols": ["O", "O", "O", "O", "O", "O", "O", "O", "O", "O", "O", "O", "In", "Al", "Al", "Al", "Al", "Al", "Al", "Ga"], "cell": [[12.101, 0.0, 0.0], [0.0, 2.989, 0.0], [-1.335365, 0.0, 5.560914]], "positions": [[1.849775, 0.0, 0.611701], [7.900275, 1.4945, 0.611701], [5.658907, 0.0, 1.429155], [11.709407, 1.4945, 1.429155], [9.423972, 0.0, 2.430119], [3.373472, 1.4945, 2.430119], [1.341662, 0.0, 3.130794], [7.392162, 1.4945, 3.130794], [5.106728, 0.0, 4.131759], [-0.943772, 1.4945, 4.131759], [8.91586, 0.0, 4.949213], [2.86536, 1.4945, 4.949213], [7.567355, 0.0, 1.746127], [1.516855, 1.4945, 1.746127], [3.198279, 0.0, 3.814787], [9.248779, 1.4945, 3.814787], [10.73816, 0.0, 1.139987], [4.68766, 1.4945, 1.139987], [0.027475, 0.0, 4.420926], [6.077975, 1.4945, 4.420926]]}, "structure_after_relaxing_A": {"symbols": ["O", "O", "O", "O", "O", "O", "O", "O", "O", "O", "O", "O", "In", "Al", "Al", "Al", "Al", "Al", "Al", "Ga"], "cell": [[12.101, 0.0, 0.0], [0.0, 2.989, 0.0], [-1.314261, 0.0, 5.577168]], "positions": [[1.792854, -0.0, 0.624003], [7.976914, 1.4945, 0.45663], [5.424506, -0.0, 1.309339], [11.752637, 1.4945, 1.470615], [9.622158, -0.0, 2.54175], [3.289901, 1.4945, 2.373172], [1.326053, 0.0, 3.155406], [7.511254, 1.4945, 3.326139], [4.991334, 0.0, 4.024933], [-0.821922, 1.4945, 4.210424], [9.1577, 0.0, 5.055268], [2.860533, 1.4945, 4.886291], [7.533451, -0.0, 1.794691], [1.474768, 1.4945, 1.765177], [3.13531, 0.0, 3.745907], [9.426381, 1.4945, 3.930746], [10.841709, -0.0, 1.210328], [4.51138, 1.4945, 1.043922], [0.07608, -0.0, 4.471648], [5.984391, 1.4945, 4.375289]]}}], "superlattice": {"thicknesses_A": {"β-Al₁.₅In₀.₂₅Ga₀.₂₅O₃": 13.9, "β-Al₁.₅In₀.₅O₃": 14.3}, "atoms_held": [1, 4, 7, 10, 13, 16, 19, 21, 23, 25, 26, 28, 31, 34, 37, 39, 41, 44, 46, 48, 51, 53, 54, 56, 58, 60, 63, 66, 69, 72, 75, 78, 80, 82, 85, 88, 91, 93, 95, 98], "structure_before_relaxing_A": {"symbols": ["O", "O", "O", "O", "O", "O", "O", "O", "O", "O", "O", "O", "O", "O", "O", "O", "O", "O", "O", "O", "O", "O", "O", "O", "O", "O", "O", "O", "O", "O", "In", "In", "In", "Al", "Al", "Al", "Al", "Al", "Al", "Al", "Al", "Al", "Al", "Al", "Al", "Al", "Al", "Al", "Ga", "Ga", "O", "O", "O", "O", "O", "O", "O", "O", "O", "O", "O", "O", "O", "O", "O", "O", "O", "O", "O", "O", "O", "O", "O", "O", "O", "O", "O", "O", "O", "O", "In", "In", "Al", "Al", "In", "In", "In", "Al", "Al", "Al", "Al", "Al", "Al", "Al", "Al", "Al", "Al", "Al", "Al", "Al"], "cell": [[12.101, 0.0, 0.0], [0.0, 2.989, 0.0], [5.677513, 0.0, 28.220432]], "positions": [[1.792854, 0.0, 0.624003], [12.579593, 0.0, 6.201171], [11.265332, 0.0, 11.778339], [7.976914, 1.4945, 0.45663], [6.662653, 1.4945, 6.033798], [5.348392, 1.4945, 11.610966], [5.424506, 0.0, 1.309339], [4.110245, 0.0, 6.886507], [2.795984, 0.0, 12.463675], [11.752637, 1.4945, 1.470615], [10.438376, 1.4945, 7.047783], [9.124115, 1.4945, 12.624951], [9.622158, 0.0, 2.54175], [8.307897, 0.0, 8.118918], [6.993636, 0.0, 13.696086], [3.289901, 1.4945, 2.373172], [1.97564, 1.4945, 7.95034], [12.762379, 1.4945, 13.527508], [1.326053, 0.0, 3.155406], [12.112792, 0.0, 8.732574], [7.511254, 1.4945, 3.326139], [6.196993, 1.4945, 8.903307], [4.991334, 0.0, 4.024933], [3.677073, 0.0, 9.602101], [11.279078, 1.4945, 4.210424], [9.964817, 1.4945, 9.787592], [9.1577, 0.0, 5.055268], [7.843439, 0.0, 10.632436], [2.860533, 1.4945, 4.886291], [13.647272, 1.4945, 10.463459], [7.533451, 0.0, 1.794691], [6.21919, 0.0, 7.371859], [4.904929, 0.0, 12.949027], [1.474768, 1.4945, 1.765177], [12.261507, 1.4945, 7.342345], [10.947246, 1.4945, 12.919513], [3.13531, 0.0, 3.745907], [13.922049, 0.0, 9.323075], [9.426381, 1.4945, 3.930746], [8.11212, 1.4945, 9.507914], [10.841709, 0.0, 1.210328], [9.527448, 0.0, 6.787496], [8.213187, 0.0, 12.364664], [4.51138, 1.4945, 1.043922], [3.197119, 1.4945, 6.62109], [13.983858, 1.4945, 12.198258], [12.17708, 0.0, 4.471648], [10.862819, 0.0, 10.048816], [5.984391, 1.4945, 4.375289], [4.67013, 1.4945, 9.952457], [9.868651, 0.0, 17.360242], [8.613517, 0.0, 23.071247], [4.082462, 1.4945, 17.32533], [14.928328, 1.4945, 23.036335], [13.673552, 0.0, 18.24126], [12.418418, 0.0, 23.952265], [7.763975, 1.4945, 18.230676], [6.508841, 1.4945, 23.941681], [5.729913, 0.0, 19.395735], [16.575779, 0.0, 25.10674], [11.451427, 1.4945, 19.062382], [10.196293, 1.4945, 24.773387], [10.645648, 0.0, 14.201111], [9.390514, 0.0, 19.912116], [8.13538, 0.0, 25.623121], [4.924135, 1.4945, 14.534464], [15.770001, 1.4945, 20.245469], [14.514867, 1.4945, 25.956474], [14.803009, 0.0, 15.355585], [13.547875, 0.0, 21.06659], [12.292741, 0.0, 26.777595], [8.611587, 1.4945, 15.36617], [7.356453, 1.4945, 21.077175], [6.101319, 1.4945, 26.78818], [6.506911, 0.0, 16.236603], [5.251777, 0.0, 21.947608], [16.097643, 0.0, 27.658613], [12.293099, 1.4945, 16.271516], [11.037965, 1.4945, 21.982521], [9.782831, 1.4945, 27.693526], [15.777217, 0.0, 18.692459], [14.522083, 0.0, 24.403464], [9.579626, 1.4945, 18.498821], [8.324492, 1.4945, 24.209826], [12.699345, 0.0, 14.904387], [11.444211, 0.0, 20.615392], [10.189077, 0.0, 26.326397], [6.795936, 1.4945, 15.098025], [5.540802, 1.4945, 20.80903], [16.386668, 1.4945, 26.520035], [6.876163, 0.0, 17.984737], [5.621029, 0.0, 23.695742], [12.790056, 1.4945, 17.918179], [11.534922, 1.4945, 23.629184], [9.499398, 0.0, 15.612109], [8.244264, 0.0, 21.323114], [6.98913, 0.0, 27.034119], [3.585506, 1.4945, 15.678667], [14.431372, 1.4945, 21.389672], [13.176238, 1.4945, 27.100677]]}, "structure_after_relaxing_A": {"symbols": ["O", "O", "O", "O", "O", "O", "O", "O", "O", "O", "O", "O", "O", "O", "O", "O", "O", "O", "O", "O", "O", "O", "O", "O", "O", "O", "O", "O", "O", "O", "In", "In", "In", "Al", "Al", "Al", "Al", "Al", "Al", "Al", "Al", "Al", "Al", "Al", "Al", "Al", "Al", "Al", "Ga", "Ga", "O", "O", "O", "O", "O", "O", "O", "O", "O", "O", "O", "O", "O", "O", "O", "O", "O", "O", "O", "O", "O", "O", "O", "O", "O", "O", "O", "O", "O", "O", "In", "In", "Al", "Al", "In", "In", "In", "Al", "Al", "Al", "Al", "Al", "Al", "Al", "Al", "Al", "Al", "Al", "Al", "Al"], "cell": [[12.101, 0.0, 0.0], [0.0, 2.989, 0.0], [5.677513, 0.0, 28.220432]], "positions": [[1.725332, 0.0, 0.584159], [12.579593, 0.0, 6.201171], [11.214664, -0.0, 11.755398], [8.026905, 1.4945, 0.455956], [6.662653, 1.4945, 6.033798], [5.310714, 1.4945, 11.641656], [5.465494, -0.0, 1.360594], [4.110245, 0.0, 6.886507], [2.817772, -0.0, 12.500919], [11.724342, 1.4945, 1.452219], [10.438376, 1.4945, 7.047783], [9.073433, 1.4945, 12.592777], [9.633397, 0.0, 2.542572], [8.307897, 0.0, 8.118918], [6.994756, -0.0, 13.713456], [3.268668, 1.4945, 2.391519], [1.97564, 1.4945, 7.95034], [12.755721, 1.4945, 13.371035], [1.313239, 0.0, 3.145006], [12.112792, 0.0, 8.732574], [7.514151, 1.4945, 3.327841], [6.196993, 1.4945, 8.903307], [4.981185, -0.0, 4.03375], [3.677073, 0.0, 9.602101], [11.279117, 1.4945, 4.218713], [9.964817, 1.4945, 9.787592], [9.1577, 0.0, 5.055268], [7.819168, -0.0, 10.621387], [2.860533, 1.4945, 4.886291], [13.665671, 1.4945, 10.448871], [7.572956, 0.0, 1.794318], [6.21919, 0.0, 7.371859], [4.922175, -0.0, 13.002521], [1.450387, 1.4945, 1.723347], [12.261507, 1.4945, 7.342345], [10.882848, 1.4945, 12.876816], [3.112292, -0.0, 3.751911], [13.922049, 0.0, 9.323075], [9.433439, 1.4945, 3.930751], [8.11212, 1.4945, 9.507914], [10.82762, 0.0, 1.17449], [9.527448, 0.0, 6.787496], [8.179502, -0.0, 12.355873], [4.542496, 1.4945, 1.151989], [3.197119, 1.4945, 6.62109], [14.042405, 1.4945, 12.150579], [12.17708, 0.0, 4.471648], [10.851352, 0.0, 10.032998], [5.984391, 1.4945, 4.375289], [4.677749, 1.4945, 9.959717], [9.879051, -0.0, 17.37409], [8.613517, 0.0, 23.071247], [4.102744, 1.4945, 17.336192], [14.928328, 1.4945, 23.036335], [13.673552, 0.0, 18.24126], [12.425226, 0.0, 23.937621], [7.763975, 1.4945, 18.230676], [6.509103, 1.4945, 23.939675], [5.729913, 0.0, 19.395735], [16.585804, 0.0, 25.10981], [11.451427, 1.4945, 19.062382], [10.201022, 1.4945, 24.783265], [10.684917, -0.0, 14.255169], [9.390514, 0.0, 19.912116], [8.133812, 0.0, 25.617905], [4.943581, 1.4945, 14.546522], [15.770001, 1.4945, 20.245469], [14.527314, 1.4945, 25.942088], [14.842296, 0.0, 15.362376], [13.547875, 0.0, 21.06659], [12.282489, 0.0, 26.737908], [8.625728, 1.4945, 15.384923], [7.356453, 1.4945, 21.077175], [6.124548, 1.4945, 26.806953], [6.510768, -0.0, 16.2487], [5.251777, 0.0, 21.947608], [16.13113, 0.0, 27.654916], [12.317841, 1.4945, 16.274567], [11.037965, 1.4945, 21.982521], [9.717513, 1.4945, 27.709656], [15.777217, 0.0, 18.692459], [14.527348, 0.0, 24.398248], [9.579626, 1.4945, 18.498821], [8.327743, 1.4945, 24.213729], [12.75437, 0.0, 14.918688], [11.444211, 0.0, 20.615392], [10.173028, -0.0, 26.350211], [6.807206, 1.4945, 15.117784], [5.540802, 1.4945, 20.80903], [16.407963, 1.4945, 26.515243], [6.876044, -0.0, 17.995093], [5.621029, 0.0, 23.695742], [12.791395, 1.4945, 17.925199], [11.534922, 1.4945, 23.629184], [9.51543, -0.0, 15.636841], [8.244264, 0.0, 21.323114], [7.01553, -0.0, 27.050748], [3.613718, 1.4945, 15.69227], [14.431372, 1.4945, 21.389672], [13.165532, 1.4945, 27.052047]]}}, "run_times": ["r²SCAN relaxation of a strained layer in the DFT code, 2 runs (20 atoms): 25 to 34 s each on 16 vCPUs (AMD EPYC).", "r²SCAN bands and permittivity of a strained layer in the DFT code, 2 runs (20 atoms): 44 to 146 s each on 16 vCPUs (AMD EPYC, Intel Xeon).", "r²SCAN, HSE06, dielectric-dependent hybrid and spin–orbit levels of a strained layer in the DFT code, 2 runs (20 atoms): 41 to 78 s each on 16 vCPUs (AMD EPYC).", "r²SCAN relaxation of the superlattice (100 atoms): 78 s on 16 vCPUs (AMD EPYC)."]}